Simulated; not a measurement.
{"formula": "IrBi2", "space_group": "Pnnm", "property": "electric field gradients and quadrupole couplings", "method": {"name": "r²SCAN+rVV10", "program": "dft", "known_error": "These runs use's own PAW data, which differ from the ground state's."}, "notes": ["Spin–orbit coupling is left out, which can move the gradients at and beside Ir and Bi. In our tests it moved some heavy elements' by next to nothing, and Bi's in Bi₂Se₃ by over half."], "caution": "Some of these results are doubtful; see the notes after them.", "structure": {"cell": {"a": 5.769, "b": 6.82, "c": 3.815}, "sites": [["Ir", "2a", 0, 0, 0], ["Bi", "4g", 0.205, 0.3591, 0]], "relaxed_in": "r²SCAN+rVV10", "starting_structure": "a calculated one from the Open Quantum Materials Database"}, "values": {"sites": {"Ir": {"Vzz_1e21_V_per_m2": 17.8, "asymmetry": 0.37, "isotope": "191Ir", "quadrupole_coupling_size_MHz": 351, "highest_NQR_line_MHz": 180}, "Bi": {"Vzz_1e21_V_per_m2": -34.0, "asymmetry": 0.07, "Vzz_axis": "towards a neighbouring Ir", "isotope": "209Bi", "quadrupole_coupling_size_MHz": 347, "highest_NQR_line_MHz": 57.8}}}, "ground_state": {"method": "r²SCAN+rVV10", "program": "dft", "energy_above_hull_meV_per_atom": 26, "magnetic_order": "none"}, "notes_on_the_results": {"notes": ["The gradients are for atoms at rest. Vzz is the tensor's principal value of largest size. A coupling is the size of eQVzz/h, for the isotope's tabulated quadrupole moment Q (Stone, IAEA, INDC(NDS)-0833, 2021, and for Bi arXiv:2503.19488).", "Among the atoms of Bi, Vzz lies along 2 different directions.", "By Löwdin's projections in the DFT code, Bi's p orbital along the axis of Vzz holds 1.13 electrons, and the two across it 1.01 each on average. These counts move charge from anions to cations, so they compare only between sites with like neighbours, and to about 0.03 electron. In our tests an imbalance of under 0.2 electron followed the gradient poorly.", "The gradient at Ir is less sure than the known error says.", "At Ir, a coarser mesh of k-points may change the gradient by up to a quarter, or by 0.04 × 10²¹ V/m² where it is small.", "The remaining notes are on the crystal's structure and ground state.", "The crystal lies 26 meV per atom above another structure of this formula, one from the Materials Project in space group P2_1/c."]}, "run_times": {"this_property": ["r²SCAN+rVV10 single point with electric field gradients (6 atoms, 2,592 k-points): 61 s on 4 vCPUs (Intel Xeon).", "r²SCAN+rVV10 single point with electric field gradients on a coarser k-mesh as a check (6 atoms, 1,232 k-points): 56 s on 4 vCPUs (Intel Xeon).", "r²SCAN+rVV10 single point (6 atoms, 540 k-points): 35 s on 4 vCPUs (Intel Xeon).", "Together these used 10 vCPU-minutes."]}}